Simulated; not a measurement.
{"formula": "SrPtCuGe2", "space_group": "I-4m2", "property": "orbital make-up of the electronic states", "method": {"name": "r²SCAN, with Löwdin's projections of the states", "program": "our DFT code", "known_error": "In our tests on 61 crystals, our DFT code and VASP agreed within 0.05 eV on a centre and 1 point on a share nine times in ten, but another choice of orbitals often changes a share by 10 to 60% of itself, and typically moves a centre by 0.1 eV, or by 0.3 for an early metal's d and 0.7 for a metal's p."}, "notes": ["Our DFT code projects the states on free atoms' orbitals, made orthogonal by Löwdin's method, and our own script averages over energy, so counts and shares are approximate.", "A shell's centre is the mean energy of the middle 80% of its filled states, over all its element's atoms, and its marks are the means around their 10% and 90% points. Its count includes its share of the bonds, so a formally empty shell has one too.", "Energies are from the Fermi level, and states are counted down to −12 eV, or −17 for Ge 4s and Ge 4p. A shell may have gaps between its marks, so its centre is a mean and needn't be a level. Weight in a distant band can pull a mark far out, and the centre too.", "Densities of states are of both spins, and are converged to about 5%, except beside narrow peaks and in dips. Those at the Fermi level are averaged over about 0.1 eV, so beside a steep edge they take in its tail.", "The rest of the states lies in shells that aren't named, such as most elements' outer s, or in no orbital, as between the atoms. Most metals' empty p shells aren't projected on, so their neighbours' counts and shares take in part of that weight.", "The empty d shell of Sr is projected on for the shares, and not for the counts.", "The d shell of Sr is wide enough to take in part of the neighbours' states, so its weight at the Fermi level can be too high.", "These states are calculated without spin–orbit coupling, which would split Pt 5d."], "values": {"filled_shells": {"Pt 5d": {"electrons_per_atom": 9.1, "centre_eV": -3.65, "lower_mark_eV": -5.3, "upper_mark_eV": -1.5}, "Cu 3d": {"electrons_per_atom": 9.7, "centre_eV": -3.21, "lower_mark_eV": -4.1, "upper_mark_eV": -2.3}, "Ge 4s": {"electrons_per_atom": 1.6, "centre_eV": -8.87, "lower_mark_eV": -10.6, "upper_mark_eV": -2.5}, "Ge 4p": {"electrons_per_atom": 3.2, "centre_eV": -3.26, "lower_mark_eV": -6.1, "upper_mark_eV": -0.5}}, "states_at_the_fermi_level_per_eV_per_atom": 0.45, "mean_states_per_eV_per_atom_in_ranges_from_the_fermi_level": {"−1.5 to 0 eV": 0.52, "−0.3 to 0 eV": 0.47, "0 to 0.3 eV": 0.43, "0 to 1.5 eV": 0.31}, "shares_at_the_fermi_level_percent": {"Ge 4p": 42, "Sr 4d": 20, "Pt 5d": 19, "Cu 3d": 8, "Ge 4s": 5, "the rest": 8}, "states_at_the_fermi_level_per_eV_per_atom_of_its_element": {"Sr 4d": 0.44, "Pt 5d": 0.42, "Cu 3d": 0.17, "Ge 4s": 0.052, "Ge 4p": 0.47}}, "structure": {"cell": {"a": 4.322, "c": 10.316}, "sites": [["Sr", "2a", 0, 0, 0], ["Pt", "2c", 0, 0.5, 0.25], ["Cu", "2d", 0, 0.5, 0.75], ["Ge", "4e", 0, 0, 0.3714]], "relaxed_in": "r²SCAN", "starting_structure": "a calculated one from the Alexandria database"}, "ground_state": {"method": "r²SCAN", "program": "our DFT code", "energy_above_hull_meV_per_atom": 33, "magnetic_order": "none"}, "notes_on_the_results": {"notes": ["Within 1.5 eV of the Fermi level the density of states, per eV and atom and averaged over about 0.1 eV, is highest (0.71) at the lower end of that range. Within 1.5 eV of the Fermi level it is lowest (0.20) at the upper end of that range."]}, "run_times": {"this_property": ["Our DFT code, r²SCAN single point with density of states, 2 runs (5 atoms, 9×9×9 k-mesh, 17×17×17 k-mesh for the density of states): 53 to 58 s each on 4 vCPUs (AMD EPYC).", "Of these, the runs added for the analysis of the shells (methods run: r²SCAN) used 3.9 vCPU-minutes.", "Of these, the runs added for the analysis of the Fermi level (methods run: r²SCAN) used 3.5 vCPU-minutes.", "A calculation may also rest on runs that weren't added for it."]}}